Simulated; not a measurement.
{"material": "amorphous SiO₂/largely crystalline HfO₂ with an oxide layer of 50% Be and 50% Cs", "family": "dipole layers between amorphous silica and largely crystalline hafnia", "design": {"dopant": "Cs", "codopant": "Be", "share": 50}, "added_cations_1e14_per_cm2": {"Be": 3.63, "Cs": 3.63}, "method": "Learned potentials made this structure. NEP89 quenched the two films, and PET-MAD relaxed them, and then, with every mass set to 25 u, melted the middle of the stack at 5000 K, held it at 3200 K for 4.5 ps, cooled it to 1400 K in 9 ps and then to 100 K, and relaxed it. r²SCAN at 500 eV (PAW, Γ point, dipole correction) then relaxed it for up to 12 steps, towards 0.12 eV/Å. Atoms tagged 0 stayed where the potentials put them, and those tagged 2 moved as one body. The undoped stacks' and crystalline oxides' values were calculated beforehand in the DFT code, with the same PAW files. A threshold shift is the vacuum step of a blank, which is the same stack with a layer of HfO₂, less this stack's.", "check_against_measurements": "This method missed its check: for six elements, differences between mean shifts were 0.32 V off, where 0.25 was allowed and predicting no change gives 0.44. That supports a large change's direction, and not its size. The other quantities are unchecked. No measured shift was compared for Be. No measured shift was compared for Cs.", "limits": "There is no silicon channel, gate metal or fixed charge, and the layer was put at the interface by hand. The potentials have no explicit long-range electrostatics. PET-MAD's energies favour large dipoles more than r²SCAN's do, so it probably exaggerates differences between layers. The slab's free faces can set its gap. The melt's height is fixed by an assumed volume for each oxide, which the added thickness mostly repeats.", "note": "This is one small glass. Its step scatters from glass to glass by 0.6 to 1.2 V, depending on the layer, so only the mean of many is a prediction. A state's shares are as the DFT code divides it among the atoms, and another division would give other shares.", "zero_of_the_shifts": "The blank only adds HfO₂ to HfO₂, which should shift nothing, yet its vacuum step lies 0.26 ± 0.05 V from that of the stack with no layer, for an unknown cause. So the zero of these shifts is unsure by about that much, and those from the blank were mostly more negative than the measured ones.", "threshold_shift_of_all_cells_V": {"mean": -1.373, "standard_error": 0.101, "cells": 124, "mean_from_the_stack_with_no_layer": -1.105}, "r2SCAN": {"vacuum_step_hafnia_less_silica_eV": -0.73, "slab_gap_eV": 3.92, "highest_filled_state_shares": {"O": 0.95, "Si": 0.0, "Hf": 0.05, "Cs": 0.0, "Be": 0.0}, "lowest_empty_state_shares": {"O": 0.46, "Si": 0.0, "Hf": 0.5, "Cs": 0.04, "Be": 0.0}, "threshold_shift_V": -0.878, "largest_force_left_eV_per_angstrom": 0.105, "dopants": {"Be": {"effective_coordination_number": 2.81, "oxygen_bond_angstrom": 1.542, "share_of_its_oxygens_on_Si": 0.8, "share_of_its_oxygens_on_Hf": 0.2}, "Cs": {"effective_coordination_number": 6.2, "oxygen_bond_angstrom": 3.198, "share_of_its_oxygens_on_Si": 0.57, "share_of_its_oxygens_on_Hf": 0.52}}, "Si_O_Si_bridges": 43, "oxygens_on_one_Si": 10, "O_O_bonds": 0}, "structure_from_the_learned_potentials": {"cell_angstrom": [10.5, 10.5, 29.0], "elements": "O O O Si O Si O Si O O O Si Si O Si O Si O O Si O O O Si Si O O O Si Si O Si O Si O Si O Si O Si O O Si O Si O O O O Si O O O O O O O O O O Si O Si O Si O O O O O Si O Hf Hf O Hf O O O O O O Hf O Hf Hf O Hf O Hf O O O O O Hf Hf Hf O O Hf O Hf O O O O Hf Hf O O O Hf O O O Hf O O Hf O O O Hf O O O O O O Hf O Hf O O O Hf O O Hf O O Hf O Cs Be Be O O Cs Be O Be O Cs O Cs O", "tags": "11101001101000111110100100000011100101010110010010110101001111001000111022211212212212111122111211121212112121212212112221222121211121221212122111111111111111", "positions_angstrom": [[2.444, 5.78, 9.848], [3.339, 9.871, 12.105], [4.489, 0.292, 9.8], [3.048, 6.274, 8.461], [5.626, 5.997, 9.954], [3.704, 4.766, 5.996], [3.866, 1.414, 7.506], [4.582, 0.186, 11.413], [0.613, 9.259, 12.139], [5.513, 8.206, 5.381], [6.421, 4.815, 12.086], [8.765, 9.824, 6.314], [5.03, 0.634, 8.323], [2.208, 0.648, 5.557], [2.104, 9.019, 11.468], [4.97, 3.534, 10.3], [5.652, 7.282, 9.004], [8.434, 8.759, 11.57], [8.446, 1.632, 9.861], [8.962, 6.721, 6.505], [3.842, 5.303, 11.957], [8.94, 5.704, 7.784], [10.147, 10.12, 5.469], [2.392, 5.919, 11.445], [7.987, 1.631, 8.3], [7.657, 6.452, 5.534], [0.04, 3.918, 8.942], [5.44, 9.821, 7.431], [5.764, 9.775, 5.824], [8.961, 4.293, 8.581], [6.004, 10.036, 11.844], [6.8, 8.64, 11.445], [0.936, 1.416, 8.967], [3.611, 1.467, 5.906], [2.461, 5.691, 5.393], [5.16, 4.911, 11.034], [8.666, 0.412, 7.503], [9.087, 1.949, 11.299], [1.766, 6.825, 7.64], [0.898, 10.317, 9.064], [6.324, 6.992, 7.578], [8.761, 5.732, 12.279], [5.151, 2.409, 15.439], [6.371, 1.542, 8.373], [6.106, 6.777, 5.973], [9.236, 0.581, 12.149], [8.414, 3.063, 7.651], [5.112, 5.533, 5.57], [2.025, 9.536, 9.944], [1.471, 6.856, 6.03], [6.401, 8.426, 9.87], [10.025, 9.874, 9.83], [4.819, 0.511, 5.229], [6.063, 1.988, 14.143], [8.879, 8.308, 6.91], [8.14, 4.488, 9.969], [3.632, 4.993, 7.616], [3.628, 3.132, 5.583], [2.519, 7.514, 11.779], [0.075, 2.538, 11.166], [9.711, 9.704, 11.405], [6.462, 7.481, 12.467], [1.202, 9.896, 5.976], [1.726, 8.403, 5.496], [7.938, 4.521, 11.576], [1.096, 9.805, 7.58], [4.09, 7.516, 8.659], [7.354, 10.024, 5.497], [8.285, 3.045, 12.158], [2.401, 3.07, 10.296], [0.927, 2.82, 9.798], [10.402, 6.494, 5.763], [4.112, 9.401, 23.337], [9.369, 9.396, 23.349], [5.259, 0.648, 23.771], [2.996, 9.285, 19.513], [0.04, 0.936, 16.372], [0.333, 2.396, 21.952], [1.694, 0.68, 20.061], [5.584, 5.9, 21.952], [5.255, 4.151, 23.766], [6.774, 7.774, 20.135], [4.108, 5.897, 23.336], [8.115, 2.396, 21.766], [5.724, 0.872, 18.284], [1.45, 0.648, 22.234], [1.985, 4.152, 20.003], [0.426, 7.761, 18.149], [4.513, 5.585, 18.6], [0.694, 4.084, 18.191], [0.336, 9.398, 21.954], [8.11, 5.9, 21.765], [7.558, 6.43, 14.621], [3.794, 2.621, 14.506], [5.563, 3.744, 16.25], [1.445, 7.647, 22.23], [3.029, 2.254, 19.655], [2.93, 6.072, 19.696], [7.048, 3.992, 19.972], [2.819, 0.653, 23.71], [0.406, 0.877, 18.194], [0.012, 7.642, 23.764], [6.087, 4.297, 18.138], [5.255, 7.648, 23.768], [4.723, 2.813, 18.834], [4.14, 0.456, 19.466], [8.073, 0.648, 23.728], [9.072, 6.049, 15.793], [4.11, 2.397, 23.339], [3.989, 8.618, 17.83], [2.858, 5.894, 21.747], [9.385, 8.017, 19.213], [1.446, 4.146, 22.232], [2.864, 9.409, 21.749], [10.071, 2.82, 19.184], [5.59, 9.401, 21.957], [8.197, 2.328, 19.674], [9.698, 4.607, 17.063], [2.815, 4.149, 23.705], [9.367, 2.394, 23.349], [0.33, 5.895, 21.949], [1.884, 2.467, 17.921], [8.07, 7.648, 23.722], [6.7, 4.148, 22.248], [0.012, 4.145, 23.766], [6.887, 0.719, 20.136], [2.862, 2.396, 21.748], [1.392, 9.514, 18.078], [2.816, 7.65, 23.7], [7.158, 2.313, 17.958], [8.011, 9.329, 19.661], [1.519, 5.974, 18.12], [9.364, 5.894, 23.348], [6.625, 9.462, 18.119], [8.069, 4.147, 23.722], [8.119, 9.406, 21.766], [5.587, 7.538, 18.544], [0.016, 0.645, 23.769], [1.616, 7.682, 20.034], [6.704, 0.649, 22.251], [9.183, 0.416, 19.084], [5.589, 2.398, 21.958], [6.7, 7.649, 22.249], [4.159, 7.66, 20.1], [4.64, 6.122, 14.81], [7.494, 6.53, 13.126], [10.275, 5.619, 12.896], [5.023, 1.112, 16.44], [1.066, 5.367, 12.108], [2.669, 10.006, 15.378], [3.788, 2.736, 10.719], [4.316, 1.708, 11.932], [4.758, 2.183, 13.346], [9.996, 7.665, 16.423], [0.899, 2.792, 14.195], [6.765, 6.149, 17.575], [8.022, 10.334, 15.115], [10.279, 5.544, 14.393]]}, "structure_after_r2SCAN": {"cell_angstrom": [10.5, 10.5, 29.0], "elements": "O O O Si O Si O Si O O O Si Si O Si O Si O O Si O O O Si Si O O O Si Si O Si O Si O Si O Si O Si O O Si O Si O O O O Si O O O O O O O O O O Si O Si O Si O O O O O Si O Hf Hf O Hf O O O O O O Hf O Hf Hf O Hf O Hf O O O O O Hf Hf Hf O O Hf O Hf O O O O Hf Hf O O O Hf O O O Hf O O Hf O O O Hf O O O O O O Hf O Hf O O O Hf O O Hf O O Hf O Cs Be Be O O Cs Be O Be O Cs O Cs O", "tags": "11101001101000111110100100000011100101010110010010110101001111001000111022211212212212111122111211121212112121212212112221222121211121221212122111111111111111", "positions_angstrom": [[2.444, 5.752, 9.833], [3.348, 9.875, 12.101], [4.508, 0.295, 9.808], [3.048, 6.274, 8.461], [5.62, 5.96, 9.936], [3.704, 4.766, 5.996], [3.866, 1.414, 7.506], [4.607, 0.178, 11.423], [0.63, 9.237, 12.129], [5.513, 8.206, 5.381], [6.406, 4.757, 12.065], [8.765, 9.824, 6.314], [5.03, 0.634, 8.323], [2.208, 0.648, 5.557], [2.122, 9.017, 11.454], [4.958, 3.498, 10.266], [5.65, 7.259, 9.009], [8.453, 8.739, 11.56], [8.441, 1.615, 9.862], [8.962, 6.721, 6.505], [3.842, 5.274, 11.934], [8.94, 5.704, 7.784], [10.147, 10.12, 5.469], [2.401, 5.908, 11.43], [7.987, 1.631, 8.3], [7.657, 6.452, 5.534], [0.04, 3.918, 8.942], [5.44, 9.821, 7.431], [5.764, 9.775, 5.824], [8.961, 4.293, 8.581], [6.01, 9.992, 11.857], [6.82, 8.606, 11.449], [0.928, 1.421, 8.948], [3.611, 1.467, 5.906], [2.461, 5.691, 5.393], [5.157, 4.866, 11.012], [8.666, 0.412, 7.503], [9.088, 1.933, 11.298], [1.766, 6.825, 7.64], [0.906, 10.322, 9.063], [6.324, 6.992, 7.578], [8.763, 5.696, 12.308], [5.168, 2.345, 15.494], [6.371, 1.542, 8.373], [6.106, 6.777, 5.973], [9.252, 0.564, 12.146], [8.414, 3.063, 7.651], [5.112, 5.533, 5.57], [2.042, 9.552, 9.937], [1.471, 6.856, 6.03], [6.41, 8.392, 9.877], [10.04, 9.867, 9.828], [4.819, 0.511, 5.229], [6.084, 1.937, 14.192], [8.879, 8.308, 6.91], [8.149, 4.484, 9.976], [3.632, 4.993, 7.616], [3.628, 3.132, 5.583], [2.55, 7.509, 11.727], [0.07, 2.528, 11.157], [9.727, 9.69, 11.402], [6.505, 7.435, 12.464], [1.202, 9.896, 5.976], [1.726, 8.403, 5.496], [7.933, 4.499, 11.585], [1.096, 9.805, 7.58], [4.09, 7.516, 8.659], [7.354, 10.024, 5.497], [8.288, 3.024, 12.164], [2.399, 3.027, 10.316], [0.927, 2.817, 9.797], [10.402, 6.494, 5.763], [4.157, 9.357, 23.4], [9.414, 9.352, 23.412], [5.304, 0.604, 23.834], [3.03, 9.24, 19.572], [0.064, 0.855, 16.435], [0.378, 2.352, 22.016], [1.719, 0.642, 20.117], [5.629, 5.856, 22.015], [5.3, 4.107, 23.829], [6.815, 7.734, 20.184], [4.153, 5.854, 23.4], [8.16, 2.352, 21.829], [5.75, 0.819, 18.342], [1.495, 0.604, 22.298], [2.013, 4.099, 20.066], [0.471, 7.721, 18.236], [4.548, 5.531, 18.681], [0.735, 4.029, 18.237], [0.381, 9.354, 22.017], [8.155, 5.856, 21.829], [7.632, 6.481, 14.65], [3.809, 2.548, 14.562], [5.575, 3.685, 16.301], [1.49, 7.603, 22.294], [3.053, 2.206, 19.723], [2.961, 6.025, 19.766], [7.065, 3.94, 20.03], [2.864, 0.609, 23.773], [0.427, 0.825, 18.258], [0.057, 7.598, 23.827], [6.099, 4.233, 18.197], [5.3, 7.604, 23.831], [4.742, 2.755, 18.889], [4.159, 0.414, 19.517], [8.118, 0.604, 23.791], [9.142, 6.029, 15.818], [4.154, 2.354, 23.402], [4.02, 8.572, 17.886], [2.903, 5.85, 21.811], [9.435, 8.017, 19.291], [1.491, 4.102, 22.295], [2.909, 9.365, 21.812], [10.075, 2.795, 19.21], [5.635, 9.357, 22.021], [8.216, 2.281, 19.739], [9.819, 4.521, 16.995], [2.86, 4.105, 23.768], [9.412, 2.35, 23.412], [0.375, 5.851, 22.012], [1.913, 2.415, 17.976], [8.115, 7.605, 23.786], [6.745, 4.105, 22.311], [0.057, 4.101, 23.83], [6.9, 0.676, 20.192], [2.907, 2.352, 21.811], [1.422, 9.47, 18.143], [2.861, 7.606, 23.763], [7.182, 2.26, 18.019], [8.033, 9.298, 19.726], [1.541, 5.929, 18.207], [9.409, 5.85, 23.411], [6.661, 9.416, 18.173], [8.114, 4.103, 23.785], [8.164, 9.362, 21.83], [5.623, 7.479, 18.609], [0.061, 0.601, 23.832], [1.654, 7.642, 20.102], [6.749, 0.605, 22.315], [9.196, 0.388, 19.137], [5.634, 2.354, 22.022], [6.744, 7.605, 22.312], [4.193, 7.618, 20.157], [4.716, 6.077, 14.843], [7.571, 6.549, 13.16], [10.29, 5.62, 12.892], [5.049, 1.048, 16.491], [1.061, 5.371, 12.076], [2.678, 9.935, 15.423], [3.791, 2.706, 10.735], [4.362, 1.696, 11.96], [4.776, 2.131, 13.402], [10.035, 7.629, 16.51], [0.884, 2.786, 14.278], [6.801, 6.078, 17.621], [8.105, 10.31, 15.203], [10.353, 5.614, 14.391]]}, "run_times": ["melt and quench of 2 cells with the learned potential PET-MAD, 64 runs (158 atoms): 2,095 to 4,221 s each on 4 vCPUs (AMD EPYC, Intel Xeon).", "r²SCAN relaxation, 125 runs (158 atoms): 93 to 1,151 s each on 16 vCPUs (AMD EPYC, Intel Xeon).", "HSE06 single point, 4 runs (158 atoms): 336 to 896 s each on 16 vCPUs (AMD EPYC, Intel Xeon)."]}